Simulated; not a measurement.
{"material": "amorphous Ni₅₂Si₂₉Nb₁₉", "nominal_atomic_percent": {"Nb": 19.0, "Ni": 52.0, "Si": 29.0}, "how_its_cells_were_made": "The learned potential PET-MAD-S 1.6 cooled 6 melts of about 100 atoms (starting temperature 1900 to 2300 K) at 21 to 26 K/ps, with its pressure corrected to DFT's, to 45% of their starting temperature, and then to 300 K in a few ps. VASP, in r²SCAN at one k-point, without spin, then relaxed each glass's atoms and volume at 0 K. So fast a quench leaves more disorder than a real glass has, and the composition may really crystallise or unmix.", "cell": "Number 1 of 6. One cell's values scatter about the glass's.", "atoms_in_the_cell": {"Nb": 18, "Ni": 50, "Si": 28}, "structure": {"method": "A learned potential's quench, relaxed in r²SCAN by VASP.", "cubic_cell_side_angstrom": 10.605, "positions_angstrom": {"Nb": [[8.46, 9.69, 8.71], [10.53, 0.87, 9.73], [0.55, 8.29, 0.02], [8.94, 9.6, 1.15], [5.76, 6.6, 3.81], [5.73, 5.18, 0.8], [2.86, 8.74, 8.05], [6.36, 1.83, 4.34], [6.35, 9.33, 2.92], [1.45, 4.81, 6.41], [9.83, 8.87, 5.99], [6.88, 3.35, 9.59], [5.51, 8.62, 7.4], [3.99, 4.3, 5.54], [5.33, 1.74, 1.25], [2.78, 5.85, 0.09], [4.0, 1.14, 6.23], [4.83, 10.48, 9.4]], "Ni": [[8.97, 1.95, 3.74], [2.15, 0.05, 3.75], [7.5, 0.86, 2.2], [10.5, 9.06, 3.2], [1.63, 8.36, 4.67], [8.4, 10.24, 4.14], [0.88, 2.77, 0.86], [2.24, 10.41, 10.46], [8.41, 7.9, 3.48], [8.78, 7.23, 10.18], [0.42, 4.78, 4.09], [9.74, 3.93, 2.17], [8.34, 1.69, 8.41], [10.03, 0.8, 6.91], [6.45, 9.93, 0.57], [5.84, 10.08, 5.34], [3.61, 2.26, 3.64], [9.31, 5.17, 8.98], [9.87, 5.77, 6.7], [9.33, 3.08, 10.32], [1.14, 6.02, 8.78], [6.61, 4.4, 4.91], [1.25, 2.38, 7.51], [8.16, 6.24, 5.19], [3.63, 5.7, 2.59], [6.71, 8.28, 9.62], [7.91, 5.57, 2.77], [2.57, 2.16, 9.94], [3.33, 3.5, 1.52], [7.53, 4.72, 7.28], [0.5, 9.56, 8.19], [1.23, 7.35, 6.75], [0.63, 0.22, 1.61], [6.25, 0.79, 7.48], [7.89, 7.32, 7.49], [7.27, 3.31, 2.25], [4.56, 2.18, 8.5], [3.75, 7.09, 5.83], [7.09, 7.44, 1.37], [1.14, 6.82, 2.45], [5.17, 4.81, 8.22], [4.7, 7.06, 9.52], [4.11, 9.88, 1.49], [10.42, 2.87, 5.5], [0.96, 2.28, 3.23], [0.1, 5.56, 0.42], [3.74, 8.29, 3.46], [8.07, 2.57, 6.12], [2.82, 4.08, 8.39], [1.6, 10.58, 6.22]], "Si": [[8.77, 4.1, 4.36], [9.52, 7.04, 1.76], [1.96, 9.0, 2.12], [6.94, 6.05, 9.16], [0.81, 3.81, 9.43], [9.68, 3.36, 7.65], [3.53, 9.32, 5.54], [4.42, 0.21, 3.6], [7.32, 8.37, 5.43], [5.94, 3.02, 6.83], [2.01, 2.44, 5.24], [2.64, 1.31, 1.64], [5.95, 6.16, 6.4], [2.39, 6.18, 4.33], [10.6, 0.49, 4.52], [1.45, 4.59, 2.08], [10.07, 7.47, 8.3], [4.76, 7.54, 1.47], [9.55, 1.71, 1.59], [3.2, 8.43, 10.55], [3.37, 6.19, 7.84], [7.95, 0.24, 6.25], [8.35, 5.02, 0.58], [7.71, 1.07, 10.49], [5.12, 3.92, 3.07], [4.26, 3.65, 10.12], [2.4, 0.63, 8.33], [10.41, 6.87, 4.5]]}}, "density": {"method": "The volume that VASP's r²SCAN gave after the learned potential's quench.", "known_error": "Against 31 measured amorphous metals it was 3% high on average, and its root-mean-square error in a change was 9%.", "g_per_cm3": 7.51}, "resistivity": {"method": "Calculated by the Kubo–Greenwood formula, in r²SCAN without spin, by our plane-wave PAW DFT code, at 500 eV on a shifted 3×3×3 mesh. The formula's delta function is broadened to a half-width of 0.1 eV at 1/e of its height. The conductivity is averaged over the axes. The structure is VASP's relaxed one, with no thermal motion, so the temperature enters only by the Fermi function. Spin–orbit coupling, localisation beyond the cell, and a real sample's impurities, voids and surfaces are left out.", "known_error": "It narrowly missed our bar on 93 measured amorphous metals with under 40% of Mn, Fe and Co. It was about 10% low on average, and the root-mean-square error of the logarithm was 26% (32% among films), against 53% for one constant. By a split made afterwards, the 71 that are based on transition metals give 21% against 28%, with 83% of clearly different pairs in the right order, where our bar is 85%. All ten that measure over 300 µΩ cm came out at 0.4 to 0.7 of that. Only one of the 93 held nitrogen, and none was a boride or phosphide of an early transition metal.", "cautions": ["Some of these results are doubtful; see the notes after them."], "at_300_k_microohm_cm": 176.0, "at_other_broadenings_microohm_cm": {"0.05 eV": 217.0, "0.2 eV": 176.0, "0.4 eV": 176.0}, "notes_on_the_results": {"cautions": ["Halving or doubling the broadening changes it by over a fifth, so it isn't converged.", "Among the checked alloys that were calculated at 100 to 200 µΩ cm, one constant did as well as this method (22%), so a small difference from another such alloy may not be real."]}}, "density_of_states": {"method": "Our sums over the same levels, in r²SCAN without spin, by our plane-wave PAW DFT code, each broadened by exp(−x²/s²) with s = 0.15 eV, and counting both spins.", "known_error": "It wasn't checked against measurements. A measured Sommerfeld coefficient is larger than the bare one, by the electrons' coupling to vibrations and spins.", "at_the_fermi_level_per_ev_and_atom": 0.61}, "run_times": ["r²SCAN ground state and Kubo–Greenwood sums in our DFT code (96 atoms): 149 s on 16 vCPUs (AMD EPYC)."]}